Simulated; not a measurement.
{"formula": "LiNb8O14", "space_group": "Pbam", "property": "orbital make-up of the electronic states", "method": {"name": "r²SCAN, with Löwdin's projections of the states", "program": "our DFT code", "known_error": "In our tests on 61 crystals, our DFT code and VASP agreed within 0.05 eV on a centre and 1 point on a share nine times in ten, but another choice of orbitals often changes a share by 10 to 60% of itself, and typically moves a centre by 0.1 eV, or by 0.3 for an early metal's d and 0.7 for a metal's p."}, "notes": ["Our DFT code projects the states on free atoms' orbitals, made orthogonal by Löwdin's method, and our own script averages over energy, so counts and shares are approximate.", "A shell's centre is the mean energy of the middle 80% of its filled states, over all its element's atoms, and its marks are the means around their 10% and 90% points. Its count includes its share of the bonds, so a formally empty shell has one too.", "What a shell has below the lowest energy that is counted, as in the 2s bands of N, O and F, is left out, so its count can be short.", "Energies are from the Fermi level, and states are counted down to −12 eV. A shell may have gaps between its marks, so its centre is a mean and needn't be a level. Weight in a distant band can pull a mark far out, and the centre too.", "Densities of states are of both spins, and are converged to about 5%, except beside narrow peaks and in dips. Those at the Fermi level are averaged over about 0.1 eV, so beside a steep edge they take in its tail.", "The rest of the states lies in shells that aren't named, such as most elements' outer s, or in no orbital, as between the atoms. Most metals' empty p shells aren't projected on, so their neighbours' counts and shares take in part of that weight.", "The remaining notes are on the crystal's structure and ground state.", "Without a U, r²SCAN can turn an insulating oxide or halide with moments into a metal.", "r²SCAN can give a metal moments that are too large, or that the real one lacks, and can choose the wrong order."], "caution": "The crystal's structure or ground state is in some doubt; see the notes after the results.", "values": {"filled_shells": {"Nb 4d": {"electrons_per_atom": 3.1, "centre_eV": -3.84, "lower_mark_eV": -7.2, "upper_mark_eV": -0.4}, "O 2p": {"electrons_per_atom": 4.9, "centre_eV": -4.97, "lower_mark_eV": -7.0, "upper_mark_eV": -3.2}}, "states_at_the_fermi_level_per_eV_per_atom": 0.17, "mean_states_per_eV_per_atom_in_ranges_from_the_fermi_level": {"−1.5 to 0 eV": 0.32, "−0.3 to 0 eV": 0.35, "0 to 0.3 eV": 0.14, "0 to 1.5 eV": 0.22}, "shares_at_the_fermi_level_percent": {"Nb 4d": 80, "O 2p": 16, "the rest": 5}, "states_at_the_fermi_level_per_eV_per_atom_of_its_element": {"Nb 4d": 0.4, "O 2p": 0.045}}, "structure": {"cell": {"a": 9.162, "b": 10.303, "c": 5.932}, "sites": [["Li", "2a", 0, 0, 0], ["Nb", "4g", 0.1201, 0.3332, 0], ["Nb", "4h", 0.1118, 0.8385, 0.5], ["Nb", "8i", 0.1291, 0.5763, 0.2344], ["O", "2b", 0, 0, 0.5], ["O", "2d", 0, 0.5, 0.5], ["O", "4g", 0.236, 0.151, 0], ["O", "4h", 0.2344, 0.6785, 0.5], ["O", "8i", 0.0052, 0.7508, 0.2503], ["O", "8i", 0.2426, 0.9106, 0.251]], "relaxed_in": "r²SCAN", "starting_structure": "a calculated one from the Materials Project"}, "ground_state": {"method": "r²SCAN", "program": "our DFT code", "energy_above_hull_meV_per_atom": 55, "magnetic_order": "ferromagnetic", "kind_of_order_is_decided_in_this_method": false}, "notes_on_the_results": {"notes": ["Within 1.5 eV of the Fermi level the density of states, per eV and atom and averaged over about 0.1 eV, is highest (0.61) at +1.45 eV. Unaveraged, it is under 0.002, as in a gap or a very light band, from about −1.67 to −1.42 eV.", "The remaining notes are on the crystal's structure and ground state.", "The magnetic order is undecided, since the lowest states are too close to rank with confidence."]}, "run_times": {"this_property": ["Our DFT code, r²SCAN single point with density of states (46 atoms, 96 k-points, 539-point k-mesh for the density of states, spin-polarised): 7.3 min on 16 vCPUs (AMD EPYC)."]}}